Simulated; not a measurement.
{"formula": "Y0.492Ho0.508N", "space_group": "Fm-3m", "property": "random alloy", "of": {"alloy": "Y1-xHoxN", "x": 0.508}, "method": {"name": "r²SCAN on a special quasirandom cell of 130 atoms, at 0 K and without the entropy of mixing; the gap is HSE06's without spin–orbit coupling, self-consistent on one k-point, plus what a dense mesh adds in the end members, and with degenerate band edges averaged", "program": "Our DFT code, and icet 4.0 for the arrangement", "known_error": "In our tests on six semiconductors with 4f electrons in the core, HSE06's gap was narrower than the measured one, mostly an edge of absorption, by 0.35 eV on average and by up to 0.6; in 15 alloys, mostly of tetrahedral semiconductors, its bowing was 0.2 eV off on average."}, "notes": ["Real 4f levels can lie within the gap, and absorb light below it.", "Holding 4f in the core leaves false steps in volume: in our tests on insulators it was about 2% too large with Pr or Nd and 1 to 2% too small with Dy to Tm, against about 0.5% too large with La, Y or Lu. So the end members' difference in size, and the mixing energy that comes from it, can be far off where that difference is small.", "The distances are means over each shared site's 6 nearest atoms.", "Ho is calculated as trivalent, with its 4f electrons held in the core, so their moment and levels are left out. Its PAW file is pslibrary's, regenerated with an added f projector that was set by agreement with VASP."], "caution": "Some of these results are doubtful; see the notes after them.", "structure": {"cell": {"a": 4.873}, "sites": [[{"Y": 0.492, "Ho": 0.508}, "4a", 0, 0, 0], ["N", "4b", 0.5, 0.5, 0.5]], "relaxed_in": "r²SCAN", "starting_structure": "one between the relaxed YN and HoN, both begun in the structure of YN, which is a measured one from the Crystallography Open Database"}, "values": {"band_gap_eV": 1.0, "band_gap_with_spin_orbit_eV": null, "gap_type": "indirect", "valence_top_at": "Γ", "conduction_bottom_at": "X", "least_direct_gap_eV": 1.46, "bowing_at_this_x_eV": -0.01, "end_members_gaps_in_this_structure_eV": {"YN": 1.1, "HoN": 0.9}, "mixing_energy_meV_per_atom": 1.1, "interaction_parameter_eV_per_shared_site": 0.009, "formation_energy_eV_per_atom": -2.0, "density_g_per_cm3": 8.12, "volume_Å3_per_atom": 14.47, "volume_above_vegards_law_percent": 0.0, "mean_nearest_neighbour_distances_Å": {"Y–N": 2.44, "Ho–N": 2.43}}, "ground_state": {"method": "r²SCAN", "program": "our DFT code", "energy_above_hull_meV_per_atom": 1}, "notes_on_the_results": {"notes": ["Those differ slightly, which adds to the error of any difference between the runs, and can by itself fail a check.", "The gap with spin–orbit coupling isn't given, since our DFT code can't add it with the PAW data that hold the 4f electrons of Ho in the core.", "The structure is the supercell's average, in YN's symmetry, and the atoms lie up to 0.02 Å from its sites. A learned potential took the relaxation's first steps, and DFT finished it.", "The formation energy is relative to hcp Y (ferromagnetic in r²SCAN, unlike the real metal; the moments lower that metal by about 40 meV per Y atom), hcp Ho (taken without spin, though weak 5d moments would lower that metal by about 20 meV per atom in r²SCAN with 4f frozen) and N₂ molecules.", "Holding 4f in the core leaves false steps in formation energy from one lanthanide to the next. Gd's and Lu's, with 4f in the valence, are 0.15 and 0.2 too weak on that scale. The steps are smaller in alloys. A frozen 4f shell overstates the lanthanides' contraction. In our r²SCAN tests against measured cells, insulators' volumes were typically 2% too large with Pr or Nd and 1 to 2% too small with Dy to Tm, against 0.5% too large with Y, La or Lu."]}, "run_times": {"this_property": ["Our DFT code, r²SCAN single point, 3 runs (2 atoms): from 4 s (3,456 k-points) to 5 s (7×7×7 k-mesh, spin-polarised) on 4 vCPUs (AMD EPYC), summing to 13 s.", "Our DFT code, r²SCAN relaxation (2 atoms, 9×9×9 k-mesh, 4 steps): 4 s on 4 vCPUs (AMD EPYC).", "Our DFT code, r²SCAN single point with band energies, 2 runs (2 atoms, 9×9×9 k-mesh): 3 s (bands at 146 k-points) and 3 s (bands at 5 k-points) on 4 vCPUs (AMD EPYC).", "The learned potential PET-OMat, first guess at the structure, which DFT may not use (2 atoms): 11 s on 4 vCPUs (AMD EPYC).", "Our DFT code, r²SCAN single point, 5 runs (2 atoms): from 4 s (11×11×11 k-mesh) to 7 s (520 k-points) on 4 vCPUs (AMD EPYC), summing to 28 s.", "Our DFT code, r²SCAN relaxation (2 atoms, 9×9×9 k-mesh, 5 steps): 5 s on 4 vCPUs (AMD EPYC).", "Our DFT code, r²SCAN relaxation (130 atoms, 2×2×2 k-mesh, 4 steps): 1.9 min on 16 vCPUs (AMD EPYC).", "Our DFT code, r²SCAN single point with band energies, 2 runs (2 atoms, 9×9×9 k-mesh): 4 s (bands at 5 k-points) and 5 s (bands at 146 k-points) on 4 vCPUs (AMD EPYC).", "Our DFT code, r²SCAN single point with band energies (130 atoms, 1 k-point, bands at 4 k-points): 48 s on 16 vCPUs (AMD EPYC).", "The learned potential PET-OMat, relaxations of the shaken end members, with the choice of their supercell (130 atoms): 44 s on 4 vCPUs (AMD EPYC).", "Our DFT code, HSE06 single point with band energies, 2 runs (2 atoms, bands at 2 k-points): 6 s (65 k-points) and 9 s (8×8×8 k-mesh) on 16 vCPUs (AMD EPYC).", "Our DFT code, HSE06 single point with band energies, 2 runs (2 atoms, bands at 2 k-points): 9 s (65 k-points) and 15 s (8×8×8 k-mesh) on 16 vCPUs (AMD EPYC).", "icet and the learned potential PET-OMat, search for a special quasirandom structure, and its relaxation to start DFT from (130 atoms): 30 s on 4 vCPUs (AMD EPYC).", "Our DFT code, HSE06 single point with unfolded bands (130 atoms, 1 k-point, bands at 2 k-points): 49 min on 16 vCPUs (AMD EPYC).", "Together these used 14 vCPU-hours.", "Its runs, timed or not, include those on its pure end members."]}}